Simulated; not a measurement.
{"formula": "CoRh2TiO6", "space_group": "R3", "property": "piezoelectric response", "method": {"name": "r²SCAN+U (U = 2.3 eV on Co and 1.4 eV on Ti), from the Berry phases and stresses of strained cells, the Born charges and the vibrations at Γ, at 0 K, with those charges from Berry phases, and with the electronic permittivity in HSE06, in its magnetic order", "program": "dft", "known_error": "In our tests of r²SCAN on three crystals like wurtzite, d₃₃ was 2 to 20% from the measured one, and a soft crystal's coefficients, or those whose electrons' and atoms' parts largely cancel, can be much further off; none of those tests was on a magnet."}, "notes": ["Perturbation theory here doesn't take r²SCAN with spin, so the electronic permittivity, on which k² and g rest in part, is HSE06's. In our tests HSE06's electronic permittivity was 5% below the measured one in MnO, and 7 to 25% below PBEsol+U's in four oxides.", "The coefficients are the independent ones of one domain, in Voigt's notation, with x along a and y in the plane of a and b. e is for a held strain, and d for a free crystal. Both change sign in the inverted crystal.", "The remaining notes are on the crystal's structure and ground state.", "In our tests on oxides, the gap in r²SCAN with a U missed measured ones by 0.5 eV on average, and was about as often too wide as too narrow.", "r²SCAN+U can choose the wrong magnetic order, or give one to a crystal that really has none."], "caution": "The crystal's structure or ground state is in some doubt; see the notes after the results.", "structure": {"cell": {"a": 5.098, "c": 13.91}, "sites": [["Co", "3a", 0, 0, 0], ["Rh", "3a", 0, 0, 0.2023], ["Rh", "3a", 0, 0, 0.7016], ["Ti", "3a", 0, 0, 0.5033], ["O", "9b", 0.0015, 0.7025, 0.605], ["O", "9b", 0.007, 0.3223, 0.1105]], "relaxed_in": "r²SCAN+U (U = 2.3 eV on Co and 1.4 eV on Ti)", "starting_structure": "a calculated one from the Alexandria database"}, "values": {"largest_longitudinal_e_C_per_m2": 1.4, "largest_longitudinal_d_pC_per_N": 7.1, "largest_shear_d_pC_per_N": 13.3, "size_of_hydrostatic_d_pC_per_N": 2.7, "largest_longitudinal_g_mV_m_per_N": 47.7, "largest_thickness_coupling_k2_percent": 4.0, "largest_shear_thickness_coupling_k2_percent": 9.2, "largest_clamped_film_e31f_C_per_m2": 1.2, "largest_harvesting_figure_GPa": 10.0, "e_C_per_m2": {"e11": 0.33, "e14": 0.18, "e15": -1.09, "e22": 0.01, "e31": -0.83, "e33": -0.31}, "d_pC_per_N": {"d11": 2.7, "d14": 2.8, "d15": -11.8, "d22": 1.4, "d31": -2.5, "d33": 2.2}, "elastic_constants_GPa": {"C11": 325, "C12": 174, "C13": 186, "C33": 276, "C44": 97.6, "C14": -17.4, "C15": 1.6}}, "ground_state": {"method": "r²SCAN+U", "program": "dft", "energy_above_hull_meV_per_atom": 33, "magnetic_order": "ferromagnetic", "kind_of_order_is_decided_in_this_method": false}, "notes_on_the_results": {"notes": ["The longitudinal e is largest in size along (x, y, z) = (−0.83, 0.00, 0.56), at −1.40 C/m². Of that, +0.08 comes from the electrons with the atoms held, and −1.48 from the atoms' shifts.", "A plate's most nearly longitudinal thickness vibration has a coupling k² of up to 4.0%, with the plate's normal along (x, y, z) = (0.51, 0.67, 0.54). Along it, the static permittivity with the cell held is 15.4, and the stiffness against stretching is 334 GPa. A shear thickness vibration's k² is up to 9.2%, with the normal along (x, y, z) = (−0.11, 0.99, 0.03). Its motion is along (x, y, z) = (0.23, −0.09, 0.97), with an e of 1.13 C/m² in size and a stiffness at zero field of 95.6 GPa. The static permittivity along that normal is 15.0.", "In a film that its substrate holds in the plane, the transverse coefficient e₃₁,f, which is the charge on its faces for a stretch in the plane, is up to 1.20 C/m² in size, with the film's normal along (x, y, z) = (0.65, 0.50, 0.57). With that normal, e₃₁,f is +1.20 C/m² for a stretch along (x, y, z) = (−0.63, −0.06, 0.77), against +0.33 for one across that. Of the +1.20, −0.22 comes from the electrons with the atoms held, and +1.42 from the atoms' shifts. The harvesting figure e₃₁,f²/ε is up to 10.0 GPa, with the normal along (x, y, z) = (0.65, 0.50, 0.57), where the film's relative permittivity is 16.1.", "In size, the largest longitudinal d is 7.1 pC/N, along (x, y, z) = (0.56, 0.69, 0.46). The largest voltage coefficient g of a plate with electrodes on its faces, which is d over the free crystal's permittivity, both along its normal, is 47.7 mV m/N, along (x, y, z) = (0.56, 0.69, 0.46). The largest shear coefficient of any cut is 13.3 pC/N in size, with the field along (x, y, z) = (0.17, 0.99, 0.00), and the shear in a plane that contains the field. The hydrostatic coefficient, which is the polarisation that an equal pressure on all sides gives, is 2.7 pC/N in size. For a field along the polar axis, in whichever sense gives the larger result, the least of the three principal strain coefficients is −2.2 pC/N.", "For comparison, the crystal was relaxed again and calculated wholly in PBEsol, with a U of 3.32 eV on Co. Its volume there is 1.8% smaller. Its gap on the k-mesh is then 1.11 eV. That gives a largest longitudinal e of 2.05 C/m² and d of 16.1 pC/N. That relaxation, and any run in PBEsol with phonons or Berry phases, count in this record's times, but not in its values.", "The remaining notes are on the crystal's structure and ground state.", "The magnetic order is undecided, since the lowest states are too close to rank with confidence.", "The gap depends on the order: in r²SCAN+U and on the same k-points, another state, with opposed spins and no net moment, has a gap that is 0.09 eV wider."]}, "run_times": {"this_property": ["r²SCAN+U finite-difference Γ-point phonons with their ground state (10 atoms, 162 k-points, spin-polarised): 2.1 min on 16 vCPUs (AMD EPYC).", "r²SCAN+U single point with Berry-phase polarisation, 2 runs (10 atoms, spin-polarised): 13 s (6×6×6 k-mesh) and 18 s (7×7×7 k-mesh) on 4 vCPUs (AMD EPYC).", "r²SCAN+U single point with Berry-phase polarisation, 24 runs (10 atoms, spin-polarised): from 9 s to 21 s (both of those: 6×6×6 k-mesh) on 16 vCPUs (AMD EPYC), summing to 5.2 min.", "HSE06 single point (10 atoms, 50 k-points, spin-polarised): 32 s on 16 vCPUs (AMD EPYC).", "HSE06 DFPT permittivity and Born charges with their ground state (10 atoms, 50 k-points, further k-points of its own for the field's response, spin-polarised): 99 s on 16 vCPUs (AMD EPYC).", "PBEsol+U single point, 5 runs (10 atoms, spin-polarised): from 4 s (4×4×4 k-mesh, light settings) to 13 s (432 k-points) on 4 vCPUs (AMD EPYC), summing to 32 s.", "PBEsol+U search for the lowest filling of the orbitals, 2 runs (10 atoms, 3×3×3 k-mesh, spin-polarised, light settings): 3 to 11 s each on 4 vCPUs (AMD EPYC).", "PBEsol+U relaxation (10 atoms, 98 k-points, spin-polarised, 6 steps): 10 s on 4 vCPUs (AMD EPYC).", "PBEsol+U single point with band energies (10 atoms, 432 k-points, bands at 92 k-points, spin-polarised): 7 s on 16 vCPUs (AMD EPYC).", "PBEsol+U single point with band energies, 2 runs (10 atoms, 432 k-points, spin-polarised): 13 s (bands at 15 k-points) and 16 s (bands at 30 k-points) on 4 vCPUs (AMD EPYC).", "PBEsol+U DFPT Γ-point phonons, permittivity and Born charges with their ground state (10 atoms, 6×6×6 k-mesh, further k-points of its own for the field's response, spin-polarised): 42 s on 16 vCPUs (AMD EPYC).", "PBEsol+U single point with Berry-phase polarisation (10 atoms, 7×7×7 k-mesh, spin-polarised): 11 s on 4 vCPUs (AMD EPYC).", "PBEsol+U single point with Berry-phase polarisation, 4 runs (10 atoms, 7×7×7 k-mesh, spin-polarised): 11 to 14 s each on 16 vCPUs (AMD EPYC), summing to 49 s.", "Together these used 3.1 vCPU-hours."]}}